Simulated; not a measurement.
{"formula": "CoPt2Zn", "space_group": "Pmmm", "property": "Bader charges", "method": {"name": "r²SCAN, with Bader's analysis of the density", "program": "our DFT code", "known_error": "In our tests on over 100 crystals, our DFT code's and VASP's mean charges of an element differed by 0.01 e in the median, and by about 0.3 e at most, in perchlorates, where our DFT code's match a calculation with all the electrons."}, "notes": ["A Bader charge is not an oxidation state: in a salt it's usually smaller, and in an alloy it also counts how the atoms share the space.", "Our own script averages the atoms' charges, and gives any maximum of the density on a bond between two like atoms of a non-metal or metalloid to those atoms.", "Electrons between the atoms, as in an electride, count as an atom's unless the density has a maximum there.", "The values leave out spin–orbit coupling.", "The remaining notes are on the crystal's structure and ground state.", "r²SCAN puts the magnetic metals Cr, Fe and Co too low in energy beside many of their compounds, so one that has been made can seem unstable, most of all where that element is among its competing phases.", "r²SCAN can give a metal moments that are too large, or that the real one lacks, and can choose the wrong order."], "values": {"mean_charges_e": {"Co": 0.63, "Pt": -0.64, "Zn": 0.64}, "mean_basin_volumes_Å3": {"Co": 10.1, "Pt": 17.7, "Zn": 10.1}}, "structure": {"cell": {"a": 2.781, "b": 3.573, "c": 5.583}, "sites": [["Co", "1a", 0, 0, 0], ["Pt", "2t", 0.5, 0.5, 0.2473], ["Zn", "1c", 0, 0, 0.5]], "relaxed_in": "r²SCAN", "starting_structure": "a calculated one from the Alexandria database"}, "ground_state": {"method": "r²SCAN", "program": "our DFT code", "energy_above_hull_meV_per_atom": 21, "magnetic_order": "ferromagnetic"}, "run_times": {"this_property": ["Our DFT code, r²SCAN single point with Bader charges (4 atoms, 3,808 k-points, spin-polarised): 42 s on 16 vCPUs (Intel Xeon)."]}}